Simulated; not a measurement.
{"material": "amorphous SiO₂/largely crystalline HfO₂ with an oxide layer of 50% Sc and 50% Te", "family": "dipole layers between amorphous silica and largely crystalline hafnia", "design": {"dopant": "Sc", "codopant": "Te", "share": 50}, "added_cations_1e14_per_cm2": {"Sc": 3.63, "Te": 3.63}, "method": "Learned potentials made this structure. NEP89 quenched the two films, and PET-MAD relaxed them, and then, with every mass set to 25 u, melted the middle of the stack at 5000 K, held it at 3200 K for 4.5 ps, cooled it to 1400 K in 9 ps and then to 100 K, and relaxed it. r²SCAN at 500 eV (PAW, Γ point, dipole correction) then relaxed it for up to 12 steps, towards 0.12 eV/Å. Atoms tagged 0 stayed where the potentials put them, and those tagged 2 moved as one body. The undoped stacks' and crystalline oxides' values were calculated beforehand in the DFT code, with the same PAW files. A threshold shift is the vacuum step of a blank, which is the same stack with a layer of HfO₂, less this stack's.", "check_against_measurements": "This method missed its check: for six elements, differences between mean shifts were 0.32 V off, where 0.25 was allowed and predicting no change gives 0.44. That supports a large change's direction, and not its size. The other quantities are unchecked. Measured with Sc alone, in other stacks: −0.05 V for a whole film of its oxide, with fixed charge taken out (Adachi et al., ECS Transactions 11(4), 157, 2007). No measured shift was compared for Te.", "limits": "There is no silicon channel, gate metal or fixed charge, and the layer was put at the interface by hand. The potentials have no explicit long-range electrostatics. PET-MAD's energies favour large dipoles more than r²SCAN's do, so it probably exaggerates differences between layers. The slab's free faces can set its gap. The melt's height is fixed by an assumed volume for each oxide, which the added thickness mostly repeats.", "note": "This is one small glass. Its step scatters from glass to glass by 0.6 to 1.2 V, depending on the layer, so only the mean of many is a prediction. A state's shares are as the DFT code divides it among the atoms, and another division would give other shares.", "zero_of_the_shifts": "The blank only adds HfO₂ to HfO₂, which should shift nothing, yet its vacuum step lies 0.26 ± 0.05 V from that of the stack with no layer, for an unknown cause. So the zero of these shifts is unsure by about that much, and those from the blank were mostly more negative than the measured ones.", "threshold_shift_of_all_cells_V": {"mean": -0.511, "standard_error": 0.065, "cells": 126, "mean_from_the_stack_with_no_layer": -0.248}, "r2SCAN": {"vacuum_step_hafnia_less_silica_eV": -1.091, "slab_gap_eV": 3.543, "highest_filled_state_shares": {"O": 0.81, "Si": 0.01, "Hf": 0.0, "Sc": 0.03, "Te": 0.15}, "lowest_empty_state_shares": {"O": 0.43, "Si": 0.0, "Hf": 0.06, "Sc": 0.07, "Te": 0.44}, "threshold_shift_V": -0.528, "largest_force_left_eV_per_angstrom": 0.929, "dopants": {"Sc": {"effective_coordination_number": 4.67, "oxygen_bond_angstrom": 2.072, "share_of_its_oxygens_on_Si": 0.33, "share_of_its_oxygens_on_Hf": 0.47}, "Te": {"effective_coordination_number": 3.34, "oxygen_bond_angstrom": 1.934, "share_of_its_oxygens_on_Si": 0.23, "share_of_its_oxygens_on_Hf": 0.46}}, "Si_O_Si_bridges": 44, "oxygens_on_one_Si": 8, "O_O_bonds": 0}, "structure_from_the_learned_potentials": {"cell_angstrom": [10.5, 10.5, 30.0], "elements": "O O O O O O Si Si O Si Si O Si Si O O O Si O O O O O Si O Si O O O O O O Si O O Si Si Si O Si O O O O Si O O O Si O O Si Si Si O Si O O O Si O Si O O O Si O O O Si O O O Hf O Hf O O Hf O O O O O Hf Hf O O O O O O Hf O Hf O O O O Hf O O O O O O Hf Hf Hf Hf O O Hf O O O Hf Hf O O O Hf O O O Hf Hf Hf O Hf O O O Hf Hf O O Hf O O O O O Hf O Sc O O Sc O O O Te Sc Te Te O O Te O O O Sc O O O", "tags": "0100101101011100000011111000011001011101100101010000111000100011111111112112211222121222121121121111222111121211222221222121222221211211121121111111111111111111111111", "positions_angstrom": [[6.141, 8.973, 7.693], [10.457, 3.574, 12.696], [9.391, 1.949, 9.452], [10.166, 5.298, 6.646], [1.017, 7.794, 10.244], [6.963, 2.756, 8.805], [8.345, 3.22, 9.606], [1.047, 9.862, 13.248], [1.742, 6.793, 5.874], [4.905, 8.742, 10.707], [8.683, 5.002, 7.253], [8.77, 0.266, 11.573], [8.822, 3.535, 12.724], [4.495, 1.773, 14.935], [5.403, 3.307, 6.847], [3.148, 7.397, 8.051], [1.824, 9.548, 8.376], [3.17, 6.574, 6.647], [3.683, 3.306, 8.825], [4.172, 9.455, 9.442], [9.027, 7.538, 11.03], [8.429, 2.103, 13.415], [7.423, 7.456, 13.067], [3.486, 3.345, 10.473], [4.446, 7.144, 10.7], [0.199, 6.823, 6.397], [8.494, 9.266, 6.969], [4.538, 7.1, 5.918], [6.724, 8.22, 5.397], [4.094, 1.403, 13.419], [4.931, 3.275, 15.214], [7.877, 6.436, 7.031], [0.592, 8.653, 8.963], [3.69, 1.791, 10.933], [10.077, 9.801, 9.446], [9.017, 0.403, 9.955], [0.08, 7.408, 11.501], [7.096, 0.131, 15.646], [7.638, 0.006, 9.207], [7.458, 7.443, 11.472], [3.128, 1.441, 15.83], [3.407, 5.007, 6.898], [8.854, 4.558, 8.826], [3.262, 9.378, 17.025], [5.357, 8.448, 6.336], [8.155, 4.607, 13.712], [4.016, 9.436, 6.678], [4.412, 9.773, 11.872], [8.147, 7.855, 6.187], [7.968, 3.675, 6.567], [6.979, 1.038, 6.86], [7.304, 10.127, 7.68], [3.574, 0.657, 12.092], [5.283, 5.751, 10.331], [7.766, 10.216, 14.186], [4.506, 4.257, 7.814], [0.11, 7.644, 7.799], [5.345, 5.358, 8.727], [8.101, 1.197, 16.3], [3.329, 9.028, 8.126], [9.567, 7.525, 5.419], [6.842, 2.643, 7.195], [8.216, 3.521, 11.192], [10.291, 0.264, 13.711], [6.528, 8.635, 10.826], [8.771, 0.548, 13.19], [4.608, 4.426, 10.989], [1.921, 9.539, 14.615], [6.788, 6.049, 10.877], [1.235, 4.554, 12.382], [0.472, 8.458, 12.694], [2.007, 0.184, 12.244], [10.32, 3.571, 24.601], [3.335, 9.266, 19.21], [1.574, 0.108, 18.927], [10.318, 10.262, 23.075], [5.068, 9.143, 22.788], [6.75, 5.309, 20.906], [5.094, 6.671, 20.359], [5.068, 6.421, 22.589], [5.069, 3.892, 22.779], [6.816, 3.572, 24.598], [5.033, 8.029, 18.637], [8.568, 9.147, 22.783], [5.094, 1.39, 20.493], [6.818, 5.01, 23.069], [10.321, 6.378, 24.541], [10.316, 1.128, 24.552], [10.234, 2.504, 20.766], [1.567, 9.142, 22.784], [10.419, 5.277, 20.909], [1.577, 2.898, 19.147], [1.567, 7.669, 24.172], [3.357, 2.484, 20.828], [3.363, 3.89, 19.318], [8.569, 3.897, 22.786], [8.574, 10.392, 19.032], [3.074, 4.1, 17.263], [5.08, 5.294, 18.848], [6.772, 9.348, 19.055], [5.076, 1.171, 22.591], [8.568, 6.424, 22.586], [3.315, 8.818, 24.603], [6.811, 10.489, 20.893], [3.398, 7.781, 20.655], [10.216, 7.787, 20.561], [6.801, 3.978, 19.221], [1.568, 2.423, 24.177], [8.537, 6.621, 20.451], [5.068, 7.671, 24.175], [4.879, 5.631, 13.478], [1.611, 8.104, 18.972], [10.32, 5.008, 23.069], [3.319, 6.375, 24.544], [1.573, 6.419, 22.586], [10.316, 8.819, 24.6], [3.318, 10.256, 23.074], [10.409, 9.31, 19.193], [6.818, 6.378, 24.544], [6.819, 8.82, 24.601], [8.569, 1.176, 22.592], [1.579, 1.413, 20.525], [1.57, 3.89, 22.782], [6.816, 9.368, 16.726], [3.32, 3.569, 24.6], [3.319, 5.008, 23.07], [8.567, 7.674, 24.171], [5.07, 2.424, 24.174], [3.321, 1.127, 24.544], [8.553, 1.328, 20.473], [1.564, 1.169, 22.594], [6.849, 7.827, 20.45], [5.089, 0.028, 18.99], [6.818, 10.262, 23.076], [10.278, 3.92, 19.325], [10.366, 0.002, 20.913], [6.866, 3.929, 17.177], [8.569, 2.424, 24.178], [3.299, 10.485, 20.9], [3.247, 5.284, 20.827], [6.823, 1.129, 24.552], [2.079, 3.888, 11.122], [5.039, 2.798, 18.98], [1.566, 6.699, 20.437], [10.498, 3.746, 17.143], [8.513, 2.998, 16.727], [10.297, 9.177, 17.068], [6.22, 6.365, 16.008], [5.062, 8.001, 16.333], [1.397, 5.414, 18.723], [8.573, 5.183, 19.093], [3.53, 6.319, 15.902], [1.424, 5.049, 16.735], [5.016, 4.722, 16.529], [9.041, 7.826, 16.62], [1.953, 0.021, 16.281], [10.179, 6.371, 16.721], [0.484, 5.926, 11.909], [3.45, 6.714, 13.969], [4.657, 8.194, 14.474], [8.505, 7.881, 18.502], [8.616, 2.686, 18.78], [6.746, 5.965, 14.071], [5.614, 0.708, 15.41], [2.133, 4.884, 13.686], [6.878, 2.518, 20.672]]}, "structure_after_r2SCAN": {"cell_angstrom": [10.5, 10.5, 30.0], "elements": "O O O O O O Si Si O Si Si O Si Si O O O Si O O O O O Si O Si O O O O O O Si O O Si Si Si O Si O O O O Si O O O Si O O Si Si Si O Si O O O Si O Si O O O Si O O O Si O O O Hf O Hf O O Hf O O O O O Hf Hf O O O O O O Hf O Hf O O O O Hf O O O O O O Hf Hf Hf Hf O O Hf O O O Hf Hf O O O Hf O O O Hf Hf Hf O Hf O O O Hf Hf O O Hf O O O O O Hf O Sc O O Sc O O O Te Sc Te Te O O Te O O O Sc O O O", "tags": "0100101101011100000011111000011001011101100101010000111000100011111111112112211222121222121121121111222111121211222221222121222221211211121121111111111111111111111111", "positions_angstrom": [[6.141, 8.973, 7.693], [10.358, 3.409, 12.586], [9.391, 1.949, 9.452], [10.166, 5.298, 6.646], [1.016, 7.702, 10.182], [6.963, 2.756, 8.805], [8.338, 3.208, 9.597], [1.002, 9.656, 12.983], [1.742, 6.793, 5.874], [4.884, 8.723, 10.716], [8.683, 5.002, 7.253], [8.781, 0.279, 11.514], [8.739, 3.374, 12.703], [4.296, 1.307, 14.772], [5.403, 3.307, 6.847], [3.148, 7.397, 8.051], [1.824, 9.548, 8.376], [3.17, 6.574, 6.647], [3.683, 3.306, 8.825], [4.172, 9.455, 9.442], [8.973, 7.404, 10.728], [8.468, 1.946, 13.5], [7.707, 7.292, 12.952], [3.403, 3.289, 10.429], [4.39, 7.131, 10.674], [0.199, 6.823, 6.397], [8.494, 9.266, 6.969], [4.538, 7.1, 5.918], [6.724, 8.22, 5.397], [3.484, 1.258, 13.352], [4.999, 2.682, 15.036], [7.877, 6.436, 7.031], [0.592, 8.653, 8.963], [3.631, 1.738, 10.865], [10.077, 9.801, 9.446], [9.026, 0.405, 9.923], [-0.018, 7.254, 11.332], [6.868, -0.193, 15.28], [7.638, 0.006, 9.207], [7.48, 7.368, 11.385], [3.135, 1.017, 15.913], [3.407, 5.007, 6.898], [8.854, 4.558, 8.826], [3.111, 8.896, 16.549], [5.357, 8.448, 6.336], [8.063, 4.35, 13.786], [4.016, 9.436, 6.678], [4.371, 9.757, 11.86], [8.147, 7.855, 6.187], [7.968, 3.675, 6.567], [6.979, 1.038, 6.86], [7.304, 10.127, 7.68], [3.361, 0.537, 11.932], [5.198, 5.731, 10.317], [7.78, 9.947, 13.941], [4.506, 4.257, 7.814], [0.11, 7.644, 7.799], [5.345, 5.358, 8.727], [7.592, 1.037, 15.968], [3.329, 9.028, 8.126], [9.567, 7.525, 5.419], [6.842, 2.643, 7.195], [8.107, 3.432, 11.194], [10.338, 0.108, 13.606], [6.505, 8.567, 10.829], [8.812, 0.389, 13.127], [4.426, 4.462, 10.985], [2.026, 9.31, 14.201], [6.67, 5.972, 10.974], [1.098, 4.387, 12.194], [0.281, 8.287, 12.542], [1.84, -0.068, 11.828], [10.206, 3.059, 23.973], [3.244, 8.75, 18.679], [1.477, -0.353, 18.277], [10.204, 9.749, 22.448], [4.954, 8.631, 22.16], [6.634, 4.796, 20.274], [4.983, 6.157, 19.741], [4.954, 5.909, 21.961], [4.955, 3.379, 22.151], [6.702, 3.06, 23.97], [4.926, 7.552, 18.076], [8.454, 8.634, 22.155], [4.996, 0.927, 19.871], [6.704, 4.498, 22.441], [10.207, 5.865, 23.913], [10.202, 0.616, 23.925], [10.147, 2.019, 20.15], [1.453, 8.629, 22.156], [10.297, 4.766, 20.304], [1.465, 2.44, 18.494], [1.453, 7.157, 23.545], [3.252, 1.998, 20.174], [3.282, 3.395, 18.65], [8.455, 3.384, 22.159], [8.473, 9.925, 18.44], [2.916, 3.814, 16.625], [4.941, 4.817, 18.216], [6.673, 8.877, 18.517], [4.962, 0.658, 21.964], [8.454, 5.912, 21.958], [3.201, 8.305, 23.975], [6.709, 10.006, 20.291], [3.297, 7.258, 20.089], [10.089, 7.294, 19.988], [6.731, 3.494, 18.588], [1.454, 1.91, 23.55], [8.425, 6.131, 19.846], [4.954, 7.158, 23.548], [4.84, 4.99, 13.628], [1.498, 7.641, 18.443], [10.206, 4.496, 22.442], [3.205, 5.863, 23.917], [1.459, 5.906, 21.959], [10.202, 8.306, 23.972], [3.204, 9.743, 22.447], [10.275, 8.798, 18.625], [6.704, 5.866, 23.916], [6.705, 8.307, 23.974], [8.455, 0.664, 21.964], [1.47, 0.956, 19.895], [1.456, 3.377, 22.155], [6.686, 9.026, 16.32], [3.206, 3.057, 23.972], [3.205, 4.495, 22.442], [8.453, 7.162, 23.543], [4.956, 1.912, 23.546], [3.207, 0.615, 23.916], [8.451, 0.887, 19.838], [1.45, 0.657, 21.967], [6.732, 7.322, 19.874], [4.974, -0.462, 18.417], [6.704, 9.75, 22.449], [10.138, 3.428, 18.686], [10.287, -0.485, 20.289], [6.803, 3.728, 16.578], [8.455, 1.911, 23.55], [3.158, 9.998, 20.303], [3.116, 4.762, 20.178], [6.709, 0.617, 23.924], [1.922, 3.757, 10.925], [4.963, 2.319, 18.338], [1.436, 6.192, 19.845], [10.379, 3.339, 16.454], [8.284, 2.83, 15.787], [10.241, 8.65, 16.494], [6.217, 6.186, 15.737], [4.961, 7.739, 15.86], [1.14, 5.006, 18.106], [8.483, 4.744, 18.475], [3.428, 6.213, 15.501], [1.222, 4.715, 16.173], [4.918, 4.42, 15.942], [8.866, 7.429, 16.017], [1.824, -0.352, 15.974], [9.837, 5.88, 16.026], [0.332, 5.757, 11.752], [3.488, 6.267, 13.595], [4.949, 7.564, 13.852], [8.415, 7.432, 17.929], [8.491, 2.269, 18.196], [6.642, 5.904, 13.837], [5.328, 0.016, 14.764], [2.055, 4.626, 13.468], [6.761, 2.031, 20.073]]}, "run_times": ["melt and quench of 2 cells with the learned potential PET-MAD, 64 runs (166 atoms): 2,055 to 4,814 s each on 4 vCPUs (AMD EPYC, Intel Xeon).", "r²SCAN relaxation, 128 runs (166 atoms): 116 to 928 s each on 16 vCPUs (AMD EPYC, Intel Xeon).", "HSE06 single point, 4 runs (166 atoms): 445 to 542 s each on 16 vCPUs (AMD EPYC)."]}